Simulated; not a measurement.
{"reaction": "BeF2 → BeF + F", "what": "Loss of F from beryllium difluoride as a radical, in the gas", "about": "Each species is calculated as one uncharged molecule in vacuum, in its lowest form found, whatever its form in a real solid, liquid or vapour. Molecules are chosen to fill series, and some have never been made.", "series": ["Loss of F from MF2 as a radical, in the gas", "Loss of X from BeX2 as a radical, in the gas"], "method": {"program": "The DFT code, in Gaussian basis sets, with all electrons and scalar relativity (X2C).", "structures": "Shapes, conformers and spins were searched with the learned potential OrbMol-v2. The lowest few of each spin were then relaxed in PBE0-D3(BJ), which also gave the harmonic vibrations. That used x2c-TZVPPall on C and H, and the energies' basis on other atoms.", "energies": "Single points on those structures, each with a search for lower electronic states, in x2c-TZVPPall (quadruple zeta from K on) with added diffuse functions, and with no counterpoise correction. Open shells are unrestricted, and so is a singlet where that lowers it. Each species has the spin that is lowest in ωB97M-V, which is the main method. ωB97M(2) is a double hybrid.", "CCSD(T)": "On restricted Hartree–Fock orbitals, in x2c-TZVPPall, plus MP2's change on going to x2c-QZVPPall with added diffuse functions. Hf to Hg instead have cc-pwCVTZ-PP and cc-pwCVQZ-PP, with core potentials. The valence is correlated, with any shells just under it, and the rest is frozen. It isn't extrapolated to a complete basis.", "thermal_terms": "An ideal gas at 1 bar, of rigid rotors with PBE0-D3(BJ)'s unscaled harmonic vibrations. The entropy of modes under about 100 cm⁻¹ is damped by Grimme's formula. Only one conformer counts, so entropies and free energies of floppy molecules are rough. All the methods share these terms, and the spin–orbit shift.", "charges_and_bond_orders": "Intrinsic charges and spin populations come from the DFT code's own form of intrinsic atomic orbitals, and bond orders are Wiberg–Mayer indices in similar orbitals.", "spin_orbit_coupling": "Only degenerate radicals' first-order lowering is counted, from their PBE0 orbitals, or for a free atom from the DFT code's built-in PBE atom."}, "check_against_measurements": "This reaction counts as unchecked, as the check had too few cases like it. On 36 measured main-group bond enthalpies (nearly all to H, halogens or alkyls, and none of them to Ga or In), ωB97M-V is off by a mean of 10 kJ/mol (3.1%), and passes the marks that were set beforehand.", "check_of_the_search": "Of 139 random reactions that were searched again, with 2.5 times the effort and other random starts, 0 of 263 species and 2 of 32 saddles came out over 4 kJ/mol lower. The largest fall in a barrier was 41 kJ/mol (13%). The reaction enthalpies moved by a mean of 0.1 kJ/mol (0.04%). That leaves out 1 whose repeat hadn't ended.", "products_less_reactants": {"enthalpy_at_298_K_kJ_per_mol": {"ωB97M-V": 697.1, "PBE0-D3(BJ)": 669.0, "r²SCAN-D4": 675.3, "ωB97M(2)": 679.2, "CCSD(T)": 700.1}, "agreement": "The 5 values agree on its sign. They span 31 kJ/mol, or 4% of ωB97M-V's.", "its_parts_kJ_per_mol": {"ωB97M-V electronic energy": 704.7, "spin–orbit shift": -1.7, "PBE0-D3(BJ) zero-point energy": -10.2, "heating to 298 K": 4.2}, "PBE0-D3(BJ)_entropy_at_298_K_J_per_mol_K": 137, "ωB97M-V_Gibbs_energy_at_1_bar_kJ_per_mol": {"298 K": 656, "500 K": 628, "700 K": 601}, "D3(BJ)_dispersion's_part_of_PBE0's_value_kJ_per_mol": 0.7}, "the_broken_bond_in_PBE0-D3(BJ)": {"ligand": "F", "distances_Å": {"Be–F": 1.378}, "bond_order": 0.34, "relaxed_force_constant_N_per_m": 552, "ligand's_intrinsic_charge_e": -0.87, "ligand's_Bader_charge_e": -0.88, "electronic_energy_to_part_the_unrelaxed_fragments_kJ_per_mol": 677, "their_relaxation_afterwards_kJ_per_mol": {"the rest": 0, "the ligand": 0}}, "ceilings_on_the_rate": {"method": "A rough ceiling, as no path was searched: the equilibrium constant, times the rate at which the two products would rejoin if every collision of hard spheres 5 Å across did so, and at most kT/h. A barrier to rejoining, a change of spin or the need to line up makes the real rate lower, perhaps by powers of ten. It's the forward rate alone, in the high-pressure limit, so a small molecule at a reactor's pressure can be far slower, and a surface far faster. The rates aren't checked against measurements, and an error of 10 kJ/mol changes one 8-fold at 300 °C. The methods share their entropies, whose error can be tenfold too, and isn't in the spread.", "200 °C": {"log10_of_the_rate_per_s": {"ωB97M-V": -59.7, "PBE0-D3(BJ)": -56.6, "r²SCAN-D4": -57.3, "ωB97M(2)": -57.8, "CCSD(T)": -60.1}, "spread_across_methods_in_powers_of_ten": 3.4, "in_ωB97M-V": {"set_by": "the products' parting", "ΔH_kJ_per_mol": 698, "log10_of_the_prefactor_of_exp(−ΔH/RT)_per_s": 17.3}}, "300 °C": {"log10_of_the_rate_per_s": {"ωB97M-V": -46.3, "PBE0-D3(BJ)": -43.8, "r²SCAN-D4": -44.4, "ωB97M(2)": -44.7, "CCSD(T)": -46.6}, "spread_across_methods_in_powers_of_ten": 2.8, "in_ωB97M-V": {"set_by": "the products' parting", "ΔH_kJ_per_mol": 698, "log10_of_the_prefactor_of_exp(−ΔH/RT)_per_s": 17.3}}, "400 °C": {"log10_of_the_rate_per_s": {"ωB97M-V": -36.9, "PBE0-D3(BJ)": -34.7, "r²SCAN-D4": -35.2, "ωB97M(2)": -35.5, "CCSD(T)": -37.2}, "spread_across_methods_in_powers_of_ten": 2.4, "in_ωB97M-V": {"set_by": "the products' parting", "ΔH_kJ_per_mol": 698, "log10_of_the_prefactor_of_exp(−ΔH/RT)_per_s": 17.2}}}, "species": [{"species": "BeF2", "name": "beryllium difluoride", "formula": "BeF2", "spin": "singlet", "starts_relaxed": {"by the learned potential": 8, "by DFT, until clearly higher": 3}, "in_PBE0-D3(BJ)": {"bonds_to_the_centre": [{"ligand": "F", "count": 2, "distances_Å": {"Be–F": 1.378}, "bond_order": 0.34, "relaxed_force_constant_N_per_m": 552, "ligand's_intrinsic_charge_e": -0.87}], "angles_degrees": {"F–Be–F": [180]}, "centre's_charge_e": {"intrinsic": 1.74, "Bader": 1.76}, "dipole_moment_D": 0.0, "highest_filled_level_eV": -11.78, "orbital_gap_eV": 11.01, "zero_point_energy_kJ_per_mol": 17.6, "entropy_at_298_K_J_per_mol_K": 228, "strongest_harmonic_infrared_bands_[cm⁻¹,km/mol]": [[324, 322], [1568, 384]], "atoms_Å": "Be 0.000 0.000 0.000; F -1.222 0.146 0.621; F 1.222 -0.146 -0.621"}}, {"species": "BeF", "name": "beryllium monofluoride", "formula": "BeF", "spin": "doublet", "⟨S²⟩_in_ωB97M-V": 0.751, "starts_relaxed": {"by the learned potential": 8, "by DFT, until clearly higher": 1}, "in_PBE0-D3(BJ)": {"bonds_to_the_centre": [{"ligand": "F", "count": 1, "distances_Å": {"Be–F": 1.37}, "bond_order": 0.29, "relaxed_force_constant_N_per_m": 549, "ligand's_intrinsic_charge_e": -0.94}], "centre's_charge_e": {"intrinsic": 0.94, "Bader": 0.93}, "centre's_intrinsic_spin_population": 0.94, "dipole_moment_D": 1.21, "highest_filled_level_eV": -6.47, "orbital_gap_eV": 4.38, "zero_point_energy_kJ_per_mol": 7.4, "entropy_at_298_K_J_per_mol_K": 206, "strongest_harmonic_infrared_bands_[cm⁻¹,km/mol]": [[1235, 122]], "atoms_Å": "Be 0.000 0.000 0.000; F 0.135 0.549 1.247"}}, {"species": "F", "name": "fluorine atom", "formula": "F", "smiles": "[F]", "spin": "doublet", "⟨S²⟩_in_ωB97M-V": 0.752}], "run_times": ["search over shapes, conformers and spins, with the learned potential OrbMol-v2, 2 runs (2 to 3 atoms): 10 to 12 s each on 4 vCPUs (AMD EPYC).", "PBE0-D3(BJ) relaxations and vibrations, in the DFT code, 3 runs (1 to 3 atoms): 4 to 34 s each on 4 vCPUs (AMD EPYC).", "single points in four functionals, with PBE0's charges and bond orders, in the DFT code, 3 runs (1 to 3 atoms): 3 to 15 s each on 4 vCPUs (AMD EPYC).", "CCSD(T) in a triple-zeta basis, and MP2 in a quadruple-zeta one, in the DFT code, 3 runs (1 to 3 atoms): 4 to 6 s each on 4 vCPUs (AMD EPYC).", "PBE0-D3(BJ) single points of the two unrelaxed fragments, in the DFT code (2 atoms): 4 s on 4 vCPUs (AMD EPYC)."]}